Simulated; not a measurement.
{"formula": "C4H5IN4O2", "space_group": "P-1", "property": "band gap under pressure", "method": {"name": "r²SCAN+rVV10, from cells of slightly less and more volume with the shape and atoms relaxed, at 0 K", "program": "dft", "known_error": "In our tests of r²SCAN on nine mostly stiff crystals without moments, the gap's dE/d ln V was on average 1.0 eV from the measured one and its dE/dP 7 meV per GPa, though a soft crystal's error per GPa can be many times that."}, "notes": ["Its molecules, chains or layers are only weakly bound to one another, so the modulus, and any slope per GPa, is rough.", "The slopes leave out spin–orbit coupling, which can change them.", "The remaining notes are on the crystal's structure and ground state.", "In a crystal of molecules, the gap in r²SCAN+rVV10 was typically 35 to 45% narrower than by G₀W₀ in our tests.", "With spin–orbit coupling a gap in r²SCAN+rVV10 is usually too narrow, so it needn't be nearer the real one than the gap without."], "values": {"gap_slope_with_pressure_meV_per_GPa": -168, "gap_slope_with_log_volume_eV": 2.14, "least_direct_gap_slope_with_log_volume_eV": 1.85, "hydrostatic_bulk_modulus_GPa": 12.8}, "structure": {"cell": {"a": 6.712, "b": 7.171, "c": 8.479, "alpha": 76.99, "beta": 67.36, "gamma": 82.27}, "sites": [["C", "2i", 0.0425, 0.2854, 0.4292], ["C", "2i", 0.2342, 0.2159, 0.4842], ["C", "2i", 0.336, 0.8953, 0.8974], ["C", "2i", 0.4353, 0.7566, 0.7963], ["H", "2i", -0.0083, 0.1704, 0.3907], ["H", "2i", 0.0921, 0.6711, 0.461], ["H", "2i", 0.0826, 0.4064, 0.3202], ["H", "2i", 0.1938, 0.0964, 0.5941], ["H", "2i", 0.2939, 0.3286, 0.5191], ["O", "2i", 0.0934, 0.7193, 0.1331], ["O", "2i", 0.1058, 0.0224, 0.1283], ["N", "2i", 0.1672, 0.8776, 0.0637], ["N", "2i", 0.4126, 0.145, 0.3426], ["N", "2i", 0.4195, 0.9599, 0.3291], ["N", "2i", 0.4272, 0.0643, 0.8163], ["I", "2i", 0.3871, 0.4718, 0.8218]], "relaxed_in": "r²SCAN+rVV10", "starting_structure": "a measured one from the Crystallography Open Database"}, "ground_state": {"method": "r²SCAN+rVV10", "program": "dft", "energy_above_hull_meV_per_atom": 515, "band_gap_eV": 2.58, "band_gap_with_spin_orbit_eV": 2.41, "magnetic_order": "none"}, "notes_on_the_results": {"notes": ["With 2% less and more volume (steps of 0.02 in ln V), and the shape and atoms relaxed, the pressure changes by +0.28 and −0.23 GPa, which is a bulk modulus of 12.8 GPa. Each 1% of volume changes a by 0.69%, b by 0.11% and c by 0.37%, and the angles too.", "The r²SCAN+rVV10 gap changes by −44 meV when squeezed and by +41 meV when stretched, so dE/d ln V is 2.14 eV and dE/dP is −167.8 meV per GPa.", "The least direct gap changes by −38 meV when squeezed and by +36 meV when stretched, so its dE/d ln V is 1.85 eV and its dE/dP is −144.9 meV per GPa.", "The remaining notes are on the crystal's structure and ground state.", "Its volume ends 5% smaller than in the measured structure from which it began. The calculation leaves out thermal and zero-point expansion."]}, "run_times": {"this_property": ["r²SCAN+rVV10 relaxation in a fixed cell, 11 runs (32 atoms, 112 k-points): from 16 s (1 step) to 1.9 min (9 steps) on 16 vCPUs (Intel Xeon), summing to 9.2 min.", "r²SCAN+rVV10 single point with band energies, 3 runs (32 atoms, 36 k-points): from 6 s (bands at 39 k-points) to 15 s (bands at 54 k-points) on 16 vCPUs, summing to 33 s.", "Together these used 2.6 vCPU-hours."]}}